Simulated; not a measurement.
{"series": "Knocking atoms off Si₀.₅Ge₀.₅(100)-(2×1), with one H on each dimer atom, then modified (added HF: 1 in the cell, or 0.8 per nm²), along the normal", "what_changes": "the kicked atoms", "about": "These values are gathered from the members' own records, and the series may have further members that aren't given here. A pair of members is compared in the methods that have both. The methods disagree on it if two put it in opposite orders, each by more than any stated margin, and it's otherwise too close to tell if one is within that margin. Signs are counted likewise. A percentage is null where the mean size is within the margin. Agreement between methods doesn't show that they're right.", "quantities": [{"quantity": "the least kick that takes it off, in eV", "methods_and_checks": ["Molecular dynamics in r²SCAN in VASP, on few k-points, with each threshold found to within 3%. Where surfaces are compared, each has one site, chosen for its few bonds to the host, and beside a foreign atom if any is. It needn't be the easiest site. A group's atoms all get the same velocity, and the threshold for a recoil of just one of them could be quite different. A sample was searched again in other functionals. Three thresholds in r²SCAN were checked against electron-beam damage. A threshold's largest part is the energy to free an atom, which was checked by 24 elements' cohesive energies, without zero-point or spin–orbit terms. In r²SCAN those are a mean of 0.36 eV (6%) off, and the differences between elements 0.51 eV (25%), of which 94% have the right sign. The three thresholds meet the marks that were set beforehand, and those differences miss theirs, of 20%. Neither check has a surface of this sort, so it's unchecked."], "members": [{"member": "F from atom 78, with 1 bond to Si", "r²SCAN": 8.11}, {"member": "GeH₂ from atom 69, with 2 bonds to Ge and Si", "r²SCAN": 5.25}, {"member": "H from atom 75, with 1 bond to Ge", "r²SCAN": 3.24}, {"member": "SiHF from atom 70, with 2 bonds to Si", "r²SCAN": 6.75}]}, {"quantity": "the frozen removal energy, in eV", "methods_and_checks": ["In VASP, on few k-points. The energy to take the kicked atoms far away with every atom frozen, theirs and the slab's, as single points on the r²SCAN structure. The slab and the free atoms are each neutral, and each the lowest that a few starting spins led to. The other methods start from r²SCAN's electronic states, and only rVV10 has long-range dispersion. Nothing relaxes, so it's more than a desorption energy. It can't be measured."], "members": [{"member": "F from atom 78, with 1 bond to Si", "r²SCAN": 5.97, "r²SCAN+rVV10": 6.02, "PBEsol": 6.32, "RPBE": 5.71, "HSE06": 5.86}, {"member": "GeH₂ from atom 69, with 2 bonds to Ge and Si", "r²SCAN": 4.33, "r²SCAN+rVV10": 4.52, "PBEsol": 4.35, "RPBE": 3.5, "HSE06": 4.32}, {"member": "H from atom 75, with 1 bond to Ge", "r²SCAN": 3.18, "r²SCAN+rVV10": 3.19, "PBEsol": 3.17, "RPBE": 2.95, "HSE06": 3.15}, {"member": "SiHF from atom 70, with 2 bonds to Si", "r²SCAN": 4.54, "r²SCAN+rVV10": 4.75, "PBEsol": 4.44, "RPBE": 3.75, "HSE06": 4.47}], "agreement": {"margin": 0.1, "all methods": {"on_each_member's_sign": {"agree": 4, "disagree": 0}, "on_each_pair's_order": {"agree": 5, "disagree": 0, "too_close_to_tell": 1}}, "r²SCAN+rVV10 against r²SCAN": {"on_each_member's_sign": {"agree": 4, "disagree": 0}, "on_each_pair's_order": {"agree": 6, "disagree": 0}, "mean_difference": 0.115, "mean_absolute_difference_as_percent_of_the_mean_size": 2.6, "mean_absolute_difference_in_changes_between_members_as_percent_of_their_mean_size": 8.6}, "PBEsol against r²SCAN": {"on_each_member's_sign": {"agree": 4, "disagree": 0}, "on_each_pair's_order": {"agree": 5, "disagree": 0, "too_close_to_tell": 1}, "mean_difference": 0.065, "mean_absolute_difference_as_percent_of_the_mean_size": 2.7, "mean_absolute_difference_in_changes_between_members_as_percent_of_their_mean_size": 16.1}, "RPBE against r²SCAN": {"on_each_member's_sign": {"agree": 4, "disagree": 0}, "on_each_pair's_order": {"agree": 6, "disagree": 0}, "mean_difference": -0.527, "mean_absolute_difference_as_percent_of_the_mean_size": 11.7, "mean_absolute_difference_in_changes_between_members_as_percent_of_their_mean_size": 27.2}, "HSE06 against r²SCAN": {"on_each_member's_sign": {"agree": 4, "disagree": 0}, "on_each_pair's_order": {"agree": 6, "disagree": 0}, "mean_difference": -0.055, "mean_absolute_difference_as_percent_of_the_mean_size": 1.2, "mean_absolute_difference_in_changes_between_members_as_percent_of_their_mean_size": 4.0}}}]}